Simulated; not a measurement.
{"formula": "YAgTe2O8", "space_group": "I-4", "property": "spin–orbit splittings at the band edges", "method": {"name": "r²SCAN with spin–orbit coupling", "program": "dft", "known_error": "In our tests on 11 semiconductors with no atom heavier than tellurium, r²SCAN's split-off energies were typically 5% under the measured ones (in Carrier and Wei, arXiv:cond-mat/0403409), while its gaps are usually too narrow, and its spin splittings have had only one test against measurement (Sakano et al., arXiv:1205.3005)."}, "notes": ["The bands, and so the gap, were made self-consistent with spin–orbit coupling, with no atom moved.", "Coordinates of k are in the reciprocal axes of the conventional cell.", "The remaining notes are on the crystal's structure and ground state.", "r²SCAN puts Cu's and Ag's filled d levels too high, so such a compound's gap is typically 0.8 to 1.5 eV too narrow, and can close."], "values": {"r²SCAN_gap_without_the_coupling_eV": 0.9, "r²SCAN_gap_with_the_coupling_eV": 0.82, "valence_top_at": "near k = (0.13, 0.46, 0)", "conduction_bottom_at": "Γ", "valence_spin_splitting_meV": 69, "conduction_spin_splitting_meV": 0, "conduction_spin_splitting_coefficient_α_eV_Å": "under 0.05"}, "structure": {"cell": {"a": 5.269, "c": 11.385}, "sites": [["Ag", "2a", 0, 0, 0], ["Y", "2c", 0, 0.5, 0.25], ["Te", "2b", 0, 0, 0.5], ["Te", "2d", 0, 0.5, 0.75], ["O", "8g", 0.1568, 0.2462, 0.4113], ["O", "8g", 0.1779, 0.7422, 0.831]], "relaxed_in": "r²SCAN", "starting_structure": "a calculated one from the Alexandria database"}, "ground_state": {"method": "r²SCAN", "program": "dft", "energy_above_hull_meV_per_atom": 75, "magnetic_order": "none"}, "notes_on_the_results": {"notes": ["Without the coupling, neither edge is a threefold level that lies clear of the other bands, so no split-off energy is given.", "Spins at the valence edge: the band's two branches lie 69 meV apart. The edge is a valley away from the k-points at which time reversal makes them meet, so it has no linear coefficient. Of such points the band comes nearest to the edge at the zone-boundary point k = (0.5, 0, 0.5), 48 meV lower, near which its branches part by 2αk, with α of 0.23 eV Å roughly along [3 −3 −1], 0.14 roughly along [3 2 1], and next to nothing at right angles to both.", "Spins at the conduction edge: the band's two branches lie within 1 meV of each other. Near Γ they have no splitting that is linear in k, or one with a coefficient under 0.05 eV Å. The fit gives about 0.012, which is too small to be resolved here."]}, "run_times": {"this_property": ["r²SCAN+SOC single point with band energies (12 atoms, 5×5×5 k-mesh, with a search for the band edges over many further k-points): 21 s on 16 vCPUs (AMD EPYC)."]}}